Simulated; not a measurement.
{"series": "On ZnF₂(110) with one added ZnF₂ unit, a compound of Al hands one CH₃ to one Zn atom, and leaves with one of the surface's halogen atoms", "what_changes": "the ligands that stay", "about": "These values are gathered from the members' own records, and the series may have further members that aren't given here. A pair of members is compared in the methods that have both. The methods disagree on it if two put it in opposite orders, each by more than any stated margin, and it's otherwise too close to tell if one is within that margin. Signs are counted likewise. A percentage is null where the mean size is within the margin. Agreement between methods doesn't show that they're right.", "quantities": [{"quantity": "the adsorption energy, in eV", "methods_and_checks": ["A model of a step in thermal atomic layer etching. Materials and reagents are varied systematically, so this pair needn't be a known or workable etch. A star marks what is bound to the surface. Each gas is the one written molecule, though some would condense or form dimers, as those of Al and Ga do strongly. Plane-wave PAW DFT on slabs in the DFT code, with no zero-point terms. A learned potential proposed the structures, r²SCAN+rVV10 converged them, and any other method is a single point on those. This sort missed our check against the temperatures at which chlorosilanes begin to exchange Cl for F on fluoride powders, which tests only an order. Over 14 cases, the path's highest point over the free reagent in r²SCAN+rVV10 put 16 of 22 like pairs (73%) in the measured order, where the mark was 75% and chance gives 50%. No other reagent or sort of surface was tested. Si(CH₃)₄, which doesn't react, lay above SiCl₄ on 5 of the 5 fluorides that have both values, where the mark was 5 of 6. No single step's measured barrier was found. RPBE has no dispersion term, so can put a state that dispersion binds, as it does a large adsorbed molecule, far too high. The methods' agreement is therefore also counted without it. A search with twice the effort and another seed led DFT to a highest saddle or a product over 0.1 eV lower in 8 of 28 repeated cases (by up to 1.19 eV), and to another sort of outcome in 3. On bare oxides alone, it found a lower one in 4 of 7. "], "members": [{"member": "Al(CH₃)₃", "note": "F* + Al(CH₃)₃ → CH₃* + AlF(CH₃)₂. The gas is bound as an adduct, by its Al to the surface's F. Its own record lists a doubt.", "r²SCAN+rVV10": -2.16, "HSE06-D3(BJ)": -2.1, "rev-vdW-DF2": -1.98, "RPBE": -1.23, "ωB97M-V": -2.08}, {"member": "AlCl(CH₃)₂", "note": "F* + AlCl(CH₃)₂ → CH₃* + AlFCl(CH₃). The gas is bound as an adduct, by its Al to the surface's F. Its own record lists a doubt.", "r²SCAN+rVV10": -2.43, "HSE06-D3(BJ)": -2.32, "rev-vdW-DF2": -2.09, "RPBE": -1.1, "ωB97M-V": -2.28}], "agreement": {"margin": 0.03, "all methods but RPBE": {"on_each_member's_sign": {"agree": 2, "disagree": 0}, "on_each_pair's_order": {"agree": 1, "disagree": 0}}, "all methods": {"on_each_member's_sign": {"agree": 2, "disagree": 0}, "on_each_pair's_order": {"agree": 0, "disagree": 1}}, "HSE06-D3(BJ) against r²SCAN+rVV10": {"on_each_member's_sign": {"agree": 2, "disagree": 0}, "on_each_pair's_order": {"agree": 1, "disagree": 0}, "mean_difference": 0.085, "mean_absolute_difference_as_percent_of_the_mean_size": 3.7, "mean_absolute_difference_in_changes_between_members_as_percent_of_their_mean_size": 18.5}, "rev-vdW-DF2 against r²SCAN+rVV10": {"on_each_member's_sign": {"agree": 2, "disagree": 0}, "on_each_pair's_order": {"agree": 1, "disagree": 0}, "mean_difference": 0.26, "mean_absolute_difference_as_percent_of_the_mean_size": 11.3, "mean_absolute_difference_in_changes_between_members_as_percent_of_their_mean_size": 59.3}, "ωB97M-V against r²SCAN+rVV10": {"on_each_member's_sign": {"agree": 2, "disagree": 0}, "on_each_pair's_order": {"agree": 1, "disagree": 0}, "mean_difference": 0.115, "mean_absolute_difference_as_percent_of_the_mean_size": 5.0, "mean_absolute_difference_in_changes_between_members_as_percent_of_their_mean_size": 25.9}, "RPBE against r²SCAN+rVV10": {"on_each_member's_sign": {"agree": 2, "disagree": 0}, "on_each_pair's_order": {"agree": 0, "disagree": 1}, "mean_difference": 1.13, "mean_absolute_difference_as_percent_of_the_mean_size": 49.2, "mean_absolute_difference_in_changes_between_members_as_percent_of_their_mean_size": 148.1}}}, {"quantity": "the reaction energy, in eV", "methods_and_checks": ["A model of a step in thermal atomic layer etching. Materials and reagents are varied systematically, so this pair needn't be a known or workable etch. A star marks what is bound to the surface. Each gas is the one written molecule, though some would condense or form dimers, as those of Al and Ga do strongly. Plane-wave PAW DFT on slabs in the DFT code, with no zero-point terms. A learned potential proposed the structures, r²SCAN+rVV10 converged them, and any other method is a single point on those. This sort missed our check against the temperatures at which chlorosilanes begin to exchange Cl for F on fluoride powders, which tests only an order. Over 14 cases, the path's highest point over the free reagent in r²SCAN+rVV10 put 16 of 22 like pairs (73%) in the measured order, where the mark was 75% and chance gives 50%. No other reagent or sort of surface was tested. Si(CH₃)₄, which doesn't react, lay above SiCl₄ on 5 of the 5 fluorides that have both values, where the mark was 5 of 6. No single step's measured barrier was found. RPBE has no dispersion term, so can put a state that dispersion binds, as it does a large adsorbed molecule, far too high. The methods' agreement is therefore also counted without it. A search with twice the effort and another seed led DFT to a highest saddle or a product over 0.1 eV lower in 8 of 28 repeated cases (by up to 1.19 eV), and to another sort of outcome in 3. On bare oxides alone, it found a lower one in 4 of 7. "], "members": [{"member": "Al(CH₃)₃", "note": "F* + Al(CH₃)₃ → CH₃* + AlF(CH₃)₂. Its own record lists a doubt.", "r²SCAN+rVV10": -0.75, "HSE06-D3(BJ)": -0.94, "rev-vdW-DF2": -1.15, "RPBE": -1.51, "ωB97M-V": -0.81}, {"member": "AlCl(CH₃)₂", "note": "F* + AlCl(CH₃)₂ → CH₃* + AlFCl(CH₃). Its own record lists a doubt.", "r²SCAN+rVV10": -0.6, "HSE06-D3(BJ)": -0.78, "rev-vdW-DF2": -0.98, "RPBE": -1.36, "ωB97M-V": -0.65}], "agreement": {"margin": 0.03, "all methods but RPBE": {"on_each_member's_sign": {"agree": 2, "disagree": 0}, "on_each_pair's_order": {"agree": 1, "disagree": 0}}, "all methods": {"on_each_member's_sign": {"agree": 2, "disagree": 0}, "on_each_pair's_order": {"agree": 1, "disagree": 0}}, "HSE06-D3(BJ) against r²SCAN+rVV10": {"on_each_member's_sign": {"agree": 2, "disagree": 0}, "on_each_pair's_order": {"agree": 1, "disagree": 0}, "mean_difference": -0.185, "mean_absolute_difference_as_percent_of_the_mean_size": 27.4, "mean_absolute_difference_in_changes_between_members_as_percent_of_their_mean_size": 6.7}, "rev-vdW-DF2 against r²SCAN+rVV10": {"on_each_member's_sign": {"agree": 2, "disagree": 0}, "on_each_pair's_order": {"agree": 1, "disagree": 0}, "mean_difference": -0.39, "mean_absolute_difference_as_percent_of_the_mean_size": 57.8, "mean_absolute_difference_in_changes_between_members_as_percent_of_their_mean_size": 13.3}, "ωB97M-V against r²SCAN+rVV10": {"on_each_member's_sign": {"agree": 2, "disagree": 0}, "on_each_pair's_order": {"agree": 1, "disagree": 0}, "mean_difference": -0.055, "mean_absolute_difference_as_percent_of_the_mean_size": 8.1, "mean_absolute_difference_in_changes_between_members_as_percent_of_their_mean_size": 6.7}, "RPBE against r²SCAN+rVV10": {"on_each_member's_sign": {"agree": 2, "disagree": 0}, "on_each_pair's_order": {"agree": 1, "disagree": 0}, "mean_difference": -0.76, "mean_absolute_difference_as_percent_of_the_mean_size": 112.6, "mean_absolute_difference_in_changes_between_members_as_percent_of_their_mean_size": 0.0}}}]}